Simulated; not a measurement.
{"formula": "Sn3Sb2Te", "space_group": "Fddd", "property": "electric field gradients and quadrupole couplings", "method": {"name": "r²SCAN+rVV10", "program": "dft", "known_error": "In our tests on 74 crystals, 83 quadrupole couplings of various elements lay typically 10% from the measured ones, and within 25% four times in five, though small ones can be far off."}, "notes": ["Spin–orbit coupling is left out, which can move the gradients at and beside Sn, Sb and Te. In our tests it moved some heavy elements' by next to nothing, and Bi's in Bi₂Se₃ by over half."], "caution": "Some of these results are doubtful; see the notes after them.", "values": {"sites": null}, "structure": {"origin_choice": 2, "cell": {"a": 8.702, "b": 12.34, "c": 26.093}, "sites": [["Sn", "16e", 0.3655, 0.125, 0.125], ["Sn", "32h", 0.1201, 0.3706, 0.2066], ["Sb", "16g", 0.125, 0.125, 0.04], ["Sb", "16g", 0.125, 0.125, 0.3766], ["Te", "16g", 0.125, 0.125, 0.5415]], "relaxed_in": "r²SCAN+rVV10", "starting_structure": "a calculated one from the Alexandria database"}, "ground_state": {"method": "r²SCAN+rVV10", "program": "dft", "energy_above_hull_meV_per_atom": 24, "magnetic_order": "none"}, "notes_on_the_results": {"notes": ["The gradients are for atoms at rest. Vzz is the tensor's principal value of largest size, in 10²¹ V/m², and η its asymmetry. C_Q is the size of eQVzz/h, for ¹²¹Sb, which has spin 5/2 and Q = −543 mb (Stone, IAEA, INDC(NDS)-0833, 2021). A site's number counts its element's sites in the structure's order. None is given as a value, since a gradient at Sb didn't settle.", "At Sb1, Vzz = −3.67 along b (towards a neighbouring Sn) and η = 0.23, so ¹²¹Sb has C_Q = 48.2 MHz and its highest NQR line at 14.3 MHz. A coarser mesh of k-points changes it by 12%.", "The gradient at Sb2 didn't settle, since its Vzz of about +2.34 changes by 1.43 on a coarser mesh of k-points.", "By Löwdin's projections, Sb1's p orbital along the axis of Vzz holds 1.15 electrons, and the two across it 1.12 each on average. These counts move charge from anions to cations, so they compare only between sites with like neighbours, and to about 0.03 electron. In our tests an imbalance of under 0.2 electron followed the gradient poorly.", "Vzz at other sites: Sn1 −3.93, Sn2 −4.73, Te −1.92. Vzz at Te is unsure, since it changes much with the k-points.", "At another element's site that isn't called unsure, a coarser mesh of k-points may change the gradient by up to a quarter, or by 0.04 × 10²¹ V/m² where it is small."]}, "run_times": {"this_property": ["r²SCAN+rVV10 single point with electric field gradients, 2 runs (24 atoms): 45 s (135 k-points) and 57 s (288 k-points) on 16 vCPUs (Intel Xeon).", "r²SCAN+rVV10 single point (24 atoms, 135 k-points): 54 s on 16 vCPUs (Intel Xeon).", "Together these used 42 vCPU-minutes."]}}